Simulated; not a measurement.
{"formula": "La2SiCl2", "space_group": "R-3m", "property": "spin–orbit splittings at the band edges", "method": {"name": "r²SCAN with spin–orbit coupling", "program": "dft", "known_error": "In our tests on 11 semiconductors with no atom heavier than tellurium, r²SCAN's split-off energies were typically 5% under the measured ones (in Carrier and Wei, arXiv:cond-mat/0403409), while its gaps are usually too narrow, and its spin splittings have had only one test against measurement (Sakano et al., arXiv:1205.3005)."}, "notes": ["The bands, and so the gap, were made self-consistent with spin–orbit coupling, with no atom moved.", "The crystal has an inversion, which with time reversal keeps every level twofold, so no band's spins are split.", "Coordinates of k are in the reciprocal axes of the conventional cell."], "caution": "The crystal's structure or ground state is in some doubt; see the notes after the results.", "values": {"r²SCAN_gap_without_the_coupling_eV": 0.49, "r²SCAN_gap_with_the_coupling_eV": 0.48, "valence_top_at": "Γ", "conduction_bottom_at": "zone-boundary point k = (0, 0.5, 1)", "valence_spin_splitting_meV": 0, "valence_spin_splitting_coefficient_α_eV_Å": 0, "conduction_spin_splitting_meV": 0, "conduction_spin_splitting_coefficient_α_eV_Å": 0}, "structure": {"cell": {"a": 4.351, "c": 27.916}, "sites": [["La", "6c", 0, 0, 0.3951], ["Si", "3a", 0, 0, 0], ["Cl", "6c", 0, 0, 0.2159]], "relaxed_in": "r²SCAN+rVV10", "starting_structure": "a calculated one, made by putting other elements into a structure from the Materials Project or the Crystallography Open Database and relaxing it with the learned potential PET-OMat"}, "ground_state": {"method": "r²SCAN+rVV10", "program": "dft", "energy_above_hull_meV_per_atom": 30, "magnetic_order": "none"}, "notes_on_the_results": {"notes": ["Without the coupling, neither edge is a threefold level that lies clear of the other bands, so no split-off energy is given.", "The remaining notes are on the crystal's structure and ground state.", "In r²SCAN+rVV10, a gap as narrow as this crystal's is often half the real one, or less."]}, "run_times": {"this_property": ["r²SCAN single point, 2 runs (5 atoms): 8 s (64 k-points) and 14 s (338 k-points) on 4 vCPUs (Intel Xeon).", "r²SCAN single point with band energies, 2 runs (5 atoms, 196 k-points): 13 s (bands at 21 k-points) and 21 s (bands at 89 k-points) on 4 vCPUs (Intel Xeon).", "r²SCAN+SOC single point with band energies (5 atoms, 100 k-points, with a search for the band edges over many further k-points): 12 s on 16 vCPUs (Intel Xeon).", "Together these used 6.9 vCPU-minutes."]}}